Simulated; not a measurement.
{"property": "capture of carriers at a defect's level", "host": "α-quartz SiO₂", "formula": "SiO2", "space_group": "P3_221", "defect": "As on a site of Si next to an interstitial F", "symbol": "As_Si–F_i", "level": "(-1/-2)", "method": "Every value is calculated by DFT, and not measured, in our plane-wave PAW DFT code. Each is under its method's name: the screened hybrid HSE06; DD-r²SCAN, which is r²SCAN with a share of 1/ε∞ = 0.417 of unscreened exact exchange; the middle-range hybrid HISS; or plain r²SCAN, whose gap is too narrow. The cell has 144 sites, on r²SCAN's lattice, with one mean-value k-point and smooth cutoffs centred on 510 eV (HSE06 and HISS) and 570 eV (DD-r²SCAN and r²SCAN). Each charge's start came from a search of many sites, shapes and spins in r²SCAN and HSE06, on an earlier build. HSE06 relaxed those starts. To find two states that a downhill path joins, one charge's structure is then given the other charge and relaxed. Each method relaxed both states at those spins, and followed each along the line through the minima, with closed shells kept unpolarised. Lower electronic states were searched for at both minima's structures, and not at the other points. The points take a looser SCF tolerance than the default, which moved a test's energy by under 0.2 meV. Where the carrier leaves its orbital on the defect, the difference of the two curves is extended as a straight line. Levels have Kumagai and Oba's correction (Phys. Rev. B 89, 195205), and count from that method's own band edges. The ions beyond the cell are added, as a second vibration that a point charge displaces, to the relaxation energies, Huang–Rhys factors, light, barriers and cross-sections. Cross-sections follow Alkauskas, Yan and Van de Walle (Phys. Rev. B 90, 075202), on each method's anharmonic curves. All take HSE06's electron–phonon coupling with the bands within 26 meV of the edge, uncorrected for the cell's charge, and a point charge's Sommerfeld factor at HSE06's harmonic mean mass. That analysis is by our own code. There is no spin–orbit coupling, dispersion term, vibrational entropy or narrowing of the gap by vibrations.", "lab_check": {"result": "This kind missed most of the marks that were set before it was compared with measurements. Only its levels passed. The figures are HSE06's, mostly for Si, Ge and GaN, and no gate oxide or silicon nitride was checked.", "levels": "Passed in HSE06 and DD-r²SCAN, and missed in the other two. 55 of 57 were found, and missed by 0.13 eV on average (10% of the gap), and by up to 0.67. DD-r²SCAN's missed by 0.13, HISS's by 0.18 and r²SCAN's by 0.28. Differences within a host missed by 0.14 eV, which is 90% of their mean size, though those over 0.2 eV had the right sign in 93% of pairs. The only three in oxides (Ga₂O₃ and ZnO) were all about 0.4 eV too shallow (34 to 71% of their depth). HSE06's gaps of GaN and AlN are 8% too narrow, and the other hybrids' 5 to 16% too wide. Oxides' gaps may be further off.", "relaxation_energies": "Missed. 20 were too large by 0.17 eV on average (53% of the measured mean), as an offset and not a factor, and the other hybrids' were larger still. In GaN about 0.07 eV of that comes from how the measured ones are defined. Changes within a host were good to 28%, and those over 0.1 eV had the right sign in 96% of pairs. Ten phonon energies were 37% too low, largely as they leave out the ions beyond the cell.", "light": "Missed. All 16 energies were too low, by 0.45 eV on average (17%; DD-r²SCAN's missed by 12% and HISS's by 11%) and by up to 1.3 in ZnO, though changes over 0.2 eV within a host all had the right sign. Ten widths in GaN were within 11% on average, but their order was unreliable.", "cross_sections": "Missed badly. 30 of 44 got a value. The 16 that release under three times their relaxation energy were off by a median factor of 10, and by up to 10⁵. The other 14 were off by a median factor of about 6,000, and by up to 10¹⁰ or more, nearly all too low, as were all 7 at attractive centres.", "barriers": "Missed. The cross-sections' own had a value for only 11, which missed by 0.02 eV on average, or as much as their size. Of the 16 classical barriers on the curves, 8 were under 0.1 eV, and the rest were 0.12 to 2.3 eV. So a high barrier or a small cross-section here doesn't show that the real capture is slow."}, "known_error": "A random sample, of 69 levels of 25 defects, was repeated in HSE06 in a cell about twice as large, at one k-point. In gaps over 2 eV the levels moved by 0.3% of the gap on average, the relaxation energies by 1.5% of their mean and the barriers by 5% of theirs. In narrower gaps those were 1.3%, 7% and 27%, the last mostly in a few cases. Cross-sections typically moved under twofold, but at worst by over 10⁵ (in Ge). By the later, fuller set of those repeats, about one in nine distances between the minima, and one in seven Huang–Rhys factors, moved by 10% or more. Searching 26 crossings in all coordinates changed their barriers by about 20% of their mean, and lowered 5 by over 0.1 eV. In a small cell, VASP's HSE06 repeated 172 sums of the two relaxation energies to 0.3% of their mean in the wider gaps, and to 0.5% in the narrower. In one more it ended in another electronic state, and was 55% higher. A barrier that rests on an extended curve is rough. Searching 61 defects again, with three times the random moves, found a lower state at 7 of their 183 stable charges (4%).", "definitions": "Q is the mass-weighted distance along the straight line from the higher charge's minimum (x = 0) to the lower's (x = 1). A charge's relaxation energy is its energy at the other's structure above its own minimum. Its phonon energy is from the cell's curvature along Q about that minimum, and its Huang–Rhys factor counts the phonons in its relaxation. A barrier on the curves is the least classical energy at which the two states meet, with the carrier at its band's edge. Tunnelling or a crossing off the line can make a real activation energy far lower, and a repulsive centre's field adds to it. Marcus's is (released − λ)²/4λ, for the mean relaxation energy λ, where the two are within twofold. A capture is inverted if it releases more than the final charge's relaxation energy. Light's energies are vertical ones, between the level and that band's edge. They're given where they lie in the gap and both charges keep the carrier on the defect, and don't show that it glows. A width is at half height, for a Gaussian. It takes one vibration along the line for all those in the cell, and so is narrower than they would give wherever soft and stiff ones both take part. A cross-section is for direct capture by many phonons alone, into one final structure, and is the coefficient over √(3kT/m), with the density-of-states mass. It leaves out capture through excited or hydrogen-like states, other vibrations, Auger capture and light, so a real one can be far larger. The carrier is taken to be in its band, though many oxides trap holes by themselves. A host's atom between the sites, with an empty site beside it, has sometimes just swung aside by about 1 Å, with its bonds whole. A small v is a vacancy.", "notes_with_values_in_HSE06_unless_they_name_another_method": ["Some of these results are doubtful; see the notes after them."], "band_gap_eV": {"HSE06": 7.82, "DD-r²SCAN": 10.58, "HISS": 8.97, "r²SCAN": 6.61}, "level_above_valence_band_eV": {"HSE06": 5.96, "DD-r²SCAN": 7.98, "HISS": 6.79, "r²SCAN": 5.06}, "distance_between_the_minima_u½Å": {"HSE06": 3.01, "DD-r²SCAN": 3.14, "HISS": 3.12, "r²SCAN": 2.99}, "longest_move_of_an_atom_Å": {"HSE06": 0.24, "DD-r²SCAN": 0.26, "HISS": 0.26, "r²SCAN": 0.23}, "part_of_each_relaxation_energy_from_ions_beyond_the_cell_eV": 0.33, "states": [{"charge": -1, "net_spin_μB": 1, "structure_in_HSE06": "One As lies 0.35 Å from a 4-fold site of Si, with 4 O at 1.77 to 1.87 Å and 1 F at 1.83 Å. One F lies between the sites, with 1 As at 1.83 Å, 8 O at 2.51 to 3.03 Å and 3 Si at 2.76 to 3.15 Å. Those two atoms are 1.83 Å apart. Only an atom's twelve nearest neighbours are counted, and others may be as near as the last.", "relaxation_energy_eV": {"HSE06": 1.72, "DD-r²SCAN": 1.95, "HISS": 1.91, "r²SCAN": 1.61}, "phonon_energy_meV": {"HSE06": 38, "DD-r²SCAN": 40, "HISS": 40, "r²SCAN": 37}, "Huang_Rhys_factor": {"HSE06": 39.0, "DD-r²SCAN": 43.0, "HISS": 42.0, "r²SCAN": 37.0}}, {"charge": -2, "net_spin_μB": 0, "structure_in_HSE06": "One As lies 0.49 Å from a 4-fold site of Si, with 4 O at 1.83 to 2.07 Å and 1 F at 1.93 Å. One F lies between the sites, with 1 As at 1.93 Å, 8 O at 2.50 to 2.84 Å and 3 Si at 2.65 to 3.09 Å. Those two atoms are 1.93 Å apart. Only an atom's twelve nearest neighbours are counted, and others may be as near as the last.", "relaxation_energy_eV": {"HSE06": 1.87, "DD-r²SCAN": 2.11, "HISS": 2.08, "r²SCAN": 1.75}, "phonon_energy_meV": {"HSE06": 36, "DD-r²SCAN": 37, "HISS": 37, "r²SCAN": 35}, "Huang_Rhys_factor": {"HSE06": 45.0, "DD-r²SCAN": 51.0, "HISS": 50.0, "r²SCAN": 43.0}}], "electron_capture": {"reaction": "As_Si–F_i(-1) + e⁻ → As_Si–F_i(-2)", "centre": "repulsive", "energy_released_eV": {"HSE06": 1.86, "DD-r²SCAN": 2.6, "HISS": 2.19, "r²SCAN": 1.55}, "barrier_on_the_curves_eV": {"HSE06": 0.0, "DD-r²SCAN": 0.03, "HISS": 0.0, "r²SCAN": 0.01}, "Marcus's_barrier_eV": {"HSE06": 0.0, "DD-r²SCAN": 0.04, "HISS": 0.0, "r²SCAN": 0.0}, "emitted_light_eV": {"DD-r²SCAN": 0.49, "HISS": 0.11}, "absorbed_light_that_frees_the_carrier_eV": {"HSE06": 3.58, "DD-r²SCAN": 4.55, "HISS": 4.1, "r²SCAN": 3.16}, "doubts_on_the_cross_section": "A point charge overstates the repulsion of so heavy or weakly screened a carrier.", "direct_multiphonon_cross_section_at_300_K_cm²": {"HSE06": 1.3e-18, "DD-r²SCAN": 6.5e-19, "HISS": 1.3e-18, "r²SCAN": 1.1e-18}, "its_range_among_the_hybrids_in_decades": 0.3, "in_HSE06": {"coupling_eV_per_u½Å": 0.059, "coupling_taken_at": "As_Si–F_i(-2)", "Sommerfeld_factor_at_300_K": 3.5e-05, "coefficient_at_300_K_cm³_per_s": 2.1e-11, "cross_section_cm²": {"150 K": 6.3e-20, "450 K": 4.7e-18}, "its_activation_energy_near_300_K_eV": 0.09}}, "hole_capture": {"reaction": "As_Si–F_i(-2) + h⁺ → As_Si–F_i(-1)", "centre": "attractive", "energy_released_eV": {"HSE06": 5.96, "DD-r²SCAN": 7.98, "HISS": 6.79, "r²SCAN": 5.06}, "barrier_rests_on_an_extended_curve_in": "r²SCAN", "barrier_on_the_curves_eV": {"HSE06": "over 2.5", "DD-r²SCAN": "over 2.5", "HISS": "over 2.5", "r²SCAN": "over 2.5"}, "Marcus's_barrier_eV": {"HSE06": 2.42, "DD-r²SCAN": "over 2.5", "HISS": "over 2.5", "r²SCAN": 1.7}, "emitted_light_eV": {"HSE06": 4.24, "DD-r²SCAN": 6.03, "HISS": 4.87, "r²SCAN": 3.45}, "its_width_at_0_K_eV": {"HSE06": 0.68, "DD-r²SCAN": 0.71, "HISS": 0.7, "r²SCAN": 0.66}, "absorbed_light_that_frees_the_carrier_eV": {"DD-r²SCAN": 10.09, "HISS": 8.86}, "doubts_on_the_cross_section": "In HSE06 the capture releases over three times its relaxation energy, where one vibration gives far too little, and other routes usually take over. An attractive centre often captures much faster through its hydrogen-like states.", "direct_multiphonon_cross_section_at_300_K_cm²": {"HSE06": "under 1e-24", "DD-r²SCAN": "under 1e-24", "HISS": "under 1e-24", "r²SCAN": "under 1e-24"}, "in_HSE06": {"coupling_eV_per_u½Å": 0.006, "coupling_taken_at": "As_Si–F_i(-1)", "Sommerfeld_factor_at_300_K": 130.0}}, "agreement_between_methods": {"the_level_lies": {"in the gap's upper half": "HSE06, DD-r²SCAN, HISS and r²SCAN"}, "the_lower_barrier_on_the_curves_is": {"the electron's": "HSE06, DD-r²SCAN, HISS and r²SCAN"}, "the_electron's_capture_is": {"not inverted": "HSE06 and r²SCAN", "inverted": "DD-r²SCAN and HISS"}, "the_hole's_capture_is": {"inverted": "HSE06, DD-r²SCAN, HISS and r²SCAN"}, "range_of_λ_among_the_hybrids_as_percent_of_its_mean": 12}, "atoms_in_HSE06": {"orbital_that_takes_the_carrier": "By Löwdin's projections at x = 0.5 and one k-point, which can make like atoms differ, it has 44% on As1 (mostly s), 16% on O3 (mostly p), 13% on O4 (mostly p), 12% on O2 (mostly p) and 7% on F1 (mostly p), and 0% on the half of the atoms that is furthest from the defect.", "bonds_and_near_distances_that_change_most_Å_from_-1_to_-2": ["O4–As1 1.869 → 2.069", "O3–As1 1.847 → 2.045", "As1–F1 1.832 → 1.931", "O2–As1 1.839 → 1.931", "O1–As1 1.766 → 1.829", "Si1–O4 1.594 → 1.561"], "columns": "atom | place at x = 0, in Å from the defect's middle | move to x = 1, in Å | moments at x = 0 and 1, in μB | Bader charges likewise", "nearest_atoms": ["As1 | 0.81 0.32 0.28 | -0.01 -0.14 0.05 | 0.41 0.00 | 2.49 1.99", "F1 | -0.81 -0.32 -0.28 | -0.18 0.05 0.05 | 0.08 0.00 | -0.76 -0.80", "O1 | 0.41 1.94 -0.31 | 0.02 -0.07 0.04 | 0.00 0.00 | -1.48 -1.50", "O2 | 0.01 0.57 1.92 | -0.05 0.08 0.08 | 0.12 0.00 | -1.47 -1.53", "O3 | 1.44 -0.18 -1.38 | -0.09 -0.01 -0.23 | 0.15 0.00 | -1.46 -1.54", "O4 | 2.46 0.96 0.89 | 0.13 0.08 0.01 | 0.13 0.00 | -1.47 -1.54", "Si1 | 3.39 0.40 2.06 | 0.06 0.04 0.01 | 0.02 0.00 | 3.33 3.32"]}, "curves_in_HSE06": {"columns": "x | Q in u½Å | the cell's energy in eV above its own minimum, of As_Si–F_i(-1) | of As_Si–F_i(-2). Brackets mark a point that the curve leaves out, as one charge's electrons are changing their state there or before it, and a dash one that wasn't obtained.", "points": ["-1.23 | -3.70 | 2.513 | –", "-0.90 | -2.71 | 1.395 | (4.655)", "-0.60 | -1.80 | 0.609 | (3.637)", "-0.30 | -0.91 | 0.152 | 2.569", "0.00 | 0.00 | 0.000 | 1.537", "0.25 | 0.75 | 0.097 | 0.857", "0.50 | 1.50 | 0.374 | 0.374", "0.75 | 2.25 | 0.810 | 0.091", "1.00 | 3.01 | 1.383 | 0.000", "1.31 | 3.93 | 2.246 | 0.130", "1.66 | 5.00 | 3.429 | 0.583", "2.05 | 6.15 | 4.859 | 1.380", "2.47 | 7.42 | 6.586 | 2.577"]}, "host_crystal": {"primitive_cell_Å": ["4.9192 0.0000 0.0000", "-2.4596 4.2602 0.0000", "0.0000 0.0000 5.4160"], "supercell_matrix": [[-2, 1, 0], [-2, -3, 0], [2, 1, 2]], "nearest_image_Å": 13, "means_over_directions_in_r²SCAN": {"optical_permittivity": 2.4, "static_permittivity": 4.5, "mean_longitudinal_optical_phonon_meV": 124}, "masses_of_one_band_and_valley_in_HSE06": {"electron": {"density_of_states": 0.49, "harmonic_mean": 0.49}, "hole": {"density_of_states": 4.2, "harmonic_mean": 3.0}}}, "notes_on_the_results": {"notes_with_values_in_HSE06_unless_they_name_another_method": ["As_Si–F_i(-1) is never the lowest charge (a negative U), by at least 0.15 eV: 0 and -2 are equal at 5.55 eV from the valence band's edge.", "This As_Si–F_i(-2) lies 0.56 eV above the lowest that was found at that charge, and so is metastable. The level between the two charges' lowest states is at 5.40 eV from the valence band's edge.", "In the search for starts this pair at -2 lay above its separated parts at every Fermi level, so there it isn't bound, and would last only while they can't move.", "A level that involves a strongly relaxed state can depend on the cell. "]}, "run_times": ["HSE06 relaxation and search for lower electronic states in our DFT code, 4 runs (145 atoms): 17 to 30 s each on one H100.", "HSE06 in our DFT code: both charges' relaxations, the points of both curves, and the searches for lower electronic states (145 atoms): 128 s on one H100.", "HSE06 relaxation of the perfect supercell, and band edges in the primitive cell, in our DFT code (144 atoms): 15 s on one H200.", "HSE06 electron–phonon couplings with the band edges in our DFT code (145 atoms): 123 s on one H100.", "DD-r²SCAN in our DFT code: both charges' relaxations, the points of both curves, and the searches for lower electronic states (145 atoms): 200 s on one H100.", "DD-r²SCAN relaxation of the perfect supercell, and band edges in the primitive cell, in our DFT code (144 atoms): 16 s on one H200.", "HISS in our DFT code: both charges' relaxations, the points of both curves, and the searches for lower electronic states (145 atoms): 209 s on one H100.", "HISS relaxation of the perfect supercell, and band edges in the primitive cell, in our DFT code (144 atoms): 24 s on one H200.", "r²SCAN in our DFT code: both charges' relaxations, the points of both curves, and the searches for lower electronic states (145 atoms): 606 s on 32 vCPUs (AMD EPYC 9755).", "r²SCAN relaxation of the perfect supercell, and band edges in the primitive cell, in our DFT code (144 atoms): 10 s on 32 vCPUs (AMD EPYC)."]}